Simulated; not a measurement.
{"formula": "CaNi2", "space_group": "Fd-3m", "property": "surface energy and work function", "of": {"face": "(1 0 0)", "termination": "half a plane of Ni, with Ca at 0.89 Å beneath it as cut"}, "method": {"name": "r²SCAN on a slab", "program": "dft", "known_error": "In our r²SCAN tests on four faces of Fe and Ni, work functions were 0.25 to 1.0 eV too low, and Fe's mean surface energy matched measurement; other magnets' are untested."}, "notes": ["Those differ slightly, which adds to the error of any difference between the runs, and can by itself fail a check.", "The slab was started in the crystal's magnetic order, and no other was tried at the face.", "The surface stress is rough: in our test on one face of a metal, it went from 0.8 to 1.9 N/m with the mesh and the thickness.", "The cut leaves half of one plane on each side, and a face that ends in a whole plane can have very different values.", "The cut breaks 39.5 Ca–Ni (2.95 Å), 15.8 Ni–Ni (2.52 Å) and 7.9 Ca–Ca (3.08 Å) bonds per nm², for the two new faces together.", "The slab is bare and stoichiometric. A learned potential (PET-OMat) chose its cut and starting positions, from which r²SCAN relaxed it. A reconstruction may have been missed, and no other thickness was tried."], "caution": "The crystal's structure or ground state is in some doubt; see the notes after the results.", "structure": {"origin_choice": 2, "cell": {"a": 7.12}, "sites": [["Ca", "8a", 0.125, 0.125, 0.125], ["Ni", "16d", 0.5, 0.5, 0.5]], "relaxed_in": "r²SCAN", "starting_structure": "a calculated one from the Materials Project", "slab": {"atoms": 36, "thickness_A": 10.7, "surface_cell": {"a": 5.03, "b": 10.07, "gamma": 90.0}}}, "values": {"surface_energy_J_per_m2": 1.26, "work_function_eV": 3.12, "tensile_surface_stress_averaged_over_directions_N_per_m": 1.9, "outer_atoms_move_out_from_slab_middle_A": {"Ni": -0.28}}, "ground_state": {"method": "r²SCAN", "program": "dft", "energy_above_hull_meV_per_atom": 0, "magnetic_order": "ferromagnetic", "kind_of_order_is_decided_in_this_method": false}, "notes_on_the_results": {"notes": ["Another cut of this face gives 1.33 J/m², as the mean of its two sides.", "Another cut of this face gives 1.28 J/m².", "The remaining notes are on the crystal's structure and ground state.", "The magnetic order is undecided, since the lowest states are too close to rank with confidence. DFT often gives a metal weak moments that the real one lacks, so this one's may not be real."]}, "run_times": {"this_property": ["The learned potential PET-OMat, first guess at the structure, which DFT may not use (6 atoms): 8 s on 4 vCPUs (AMD EPYC).", "The learned potential PET-OMat, screening and relaxations of candidate slabs, 3 runs (at most 96 atoms): from 34 s (1 face) to 2.5 min (7 faces) on 16 vCPUs (Intel Xeon), summing to 3.7 min.", "r²SCAN relaxation in a fixed cell, 7 runs (spin-polarised, cell with vacuum, 4 steps): from 33 s (18 atoms, 64 k-points) to 3.8 min (30 atoms, 48 k-points) on 16 vCPUs (AMD EPYC), summing to 14 min.", "r²SCAN single point, 9 runs (spin-polarised): from 47 s (18 atoms, 121 k-points, cell with vacuum) to 3.3 min (30 atoms, 88 k-points, cell with vacuum) on 16 vCPUs (AMD EPYC), summing to 15 min.", "r²SCAN single point, 3 runs (6 atoms, spin-polarised): from 77 s (1,936 k-points) to 2.9 min (2,288 k-points) on 4 vCPUs (AMD EPYC), summing to 5.8 min.", "r²SCAN single point (36 atoms, 77 k-points, spin-polarised, cell with vacuum): 6.8 min on 16 vCPUs (AMD EPYC).", "Together these used 11 vCPU-hours.", "These runs were for 7 cuts of its faces together."]}}